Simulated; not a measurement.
{"formula": "ZrS2", "space_group": "R-3m", "property": "self-trapping of a carrier as a small polaron", "of": {"carrier": "hole"}, "method": {"name": "r²SCAN+rVV10 supercell at one k-point, searched from several distortions in PBEsol, with the carrier's self-interaction avoided by taking its energy from an orbital of the distorted, neutral cell and its forces from a run with a twentieth of it", "program": "VASP 6.6.1, with our DFT code for the permittivities", "known_error": "In 34 cases in oxides and halides, of which only three were free holes, it agreed with measurement on whether a carrier traps itself."}, "notes": ["A starting distortion around a single atom was calculated for S, and for no other element.", "The remaining notes are on the crystal's structure and ground state.", "The gap in r²SCAN+rVV10 is typically 20 to 30% too narrow, by our tests."], "structure": {"cell": {"a": 3.676, "c": 35.553}, "sites": [["Zr", "6c", 0, 0, 0.0824], ["S", "6c", 0, 0, 0.2104], ["S", "6c", 0, 0, 0.3752]], "relaxed_in": "r²SCAN+rVV10", "starting_structure": "a calculated one from the Alexandria database"}, "values": {"trapping_energy_eV": 0.0}, "ground_state": {"method": "r²SCAN+rVV10", "program": "our DFT code", "energy_above_hull_meV_per_atom": 0, "magnetic_order": "none"}, "notes_on_the_results": {"notes": ["The supercell has 48 atoms, and its images lie 9.7 Å apart. In that cell, at one mean-value k-point, away from Γ, VASP relaxed four starting distortions with PBEsol, in which none bound the hole, and then the likeliest of them with r²SCAN+rVV10. In r²SCAN+rVV10, at that k-point, the undistorted cell's highest filled orbital is 97% on S, counting only what lies within spheres about the atoms.", "No self-trapped hole was found. From the likeliest starting structure it spread too far to count as localised in both functionals, even when the forces that it exerts on the atoms were artificially increased. So the trapping energy is given as 0. A large polaron, wider than the cell, isn't ruled out."]}, "run_times": {"this_property": ["Our DFT code, r²SCAN single point, 2 runs (6 atoms): 6 s (100 k-points) and 7 s (338 k-points) on 4 vCPUs (AMD EPYC).", "Our DFT code, r²SCAN single point with band energies, 3 runs (6 atoms, 100 k-points): from 5 s (bands at 8 k-points) to 9 s (bands at 61 k-points) on 4 vCPUs (AMD EPYC), summing to 20 s.", "Our DFT code, r²SCAN DFPT Γ-point phonons, permittivity and Born charges with their ground state (6 atoms, 121 k-points, 392-point k-mesh for the density and further k-points of its own for the field's response): 33 s on 16 vCPUs (Intel Xeon).", "pydefect, finite-size charge corrections, 2 runs: 3 to 4 s each on 4 vCPUs (Intel Xeon)."]}}